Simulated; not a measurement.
{"formula": "CoC8O4F4·4H2O", "space_group": "P-1", "property": "surface energy and band edges", "of": {"face": "(0 1 1)", "termination": "F, with H at 0.13 Å beneath it as cut"}, "method": {"name": "r²SCAN+U+rVV10 (U = 2.3 eV on Co) on a slab, with HSE06 for the band edges that are marked so", "program": "dft", "known_error": "Magnets with a gap are untested, and on ten faces of other crystals ionisation energies were on average 0.8 eV too low in r²SCAN and 0.4 eV off in HSE06, and up to 1.7 and 1.1 too low. No slab in those tests had a U."}, "notes": ["The slab was started in the crystal's magnetic order, and no other was tried at the face.", "Layers, chains or molecules can stay where the learned potential left them, with forces under the limit, so the outer atoms' moves are unsure.", "The moments are sizes, for each element's outermost atoms, however deep those lie. Each is within a sphere whose radius is about 0.4 of its atom's shortest bond, so a change in that bond at the face changes the value by that alone.", "The slab is bare and stoichiometric. A learned potential (PET-OMat) chose its cut and starting positions, from which r²SCAN+U+rVV10 relaxed it, with its middle held. A reconstruction may have been missed.", "The remaining notes are on the crystal's structure and ground state.", "In our tests on oxides, the gap in r²SCAN with a U missed measured ones by 0.5 eV on average, and was about as often too wide as too narrow.", "r²SCAN+U+rVV10 can choose the wrong magnetic order, or give one to a crystal that really has none."], "caution": "Some of these results are doubtful; see the notes after them.", "values": {"surface_energy_J_per_m2": 0.25, "ionisation_energy_eV": 6.49, "electron_affinity_eV": 3.27, "ionisation_energy_hse06_eV": 6.99, "electron_affinity_hse06_eV": 2.96, "gap_at_face_eV": 3.23, "tensile_surface_stress_averaged_over_directions_N_per_m": 0.5, "outer_atoms_move_out_from_slab_middle_A": {"F": 0.03}, "moment_within_spheres_of_topmost_atoms_μB": {"Co": 2.63}, "their_moment_within_spheres_in_the_crystal_μB": {"Co": 2.64}}, "structure": {"cell": {"a": 5.054, "b": 6.43, "c": 9.004, "alpha": 73.03, "beta": 91.15, "gamma": 74.65}, "sites": [["Co", "1a", 0, 0, 0], ["H", "2i", 0.1611, 0.174, 0.2119], ["H", "2i", 0.188, 0.5882, 0.0853], ["H", "2i", 0.3152, 0.6545, 0.9283], ["H", "2i", 0.4255, -0.0003, 0.1793], ["C", "2i", 0.1845, 0.3652, 0.7625], ["C", "2i", 0.3428, 0.4364, 0.6259], ["C", "2i", 0.3824, 0.3262, 0.5127], ["C", "2i", 0.4614, 0.6128, 0.6085], ["O", "2i", 0.0221, 0.5192, 0.8025], ["O", "2i", 0.2273, 0.1549, 0.8262], ["O", "2i", 0.2244, 0.0395, 0.1792], ["O", "2i", 0.2936, 0.6901, 0.0254], ["F", "2i", 0.264, 0.163, 0.5161], ["F", "2i", 0.4339, 0.7263, 0.7134]], "relaxed_in": "r²SCAN+U+rVV10 (U = 2.3 eV on Co)", "starting_structure": "a measured one from the Crystallography Open Database", "slab": {"atoms": 87, "thickness_A": 17.3, "surface_cell": {"a": 5.05, "b": 9.41, "gamma": 78.5}}}, "ground_state": {"method": "r²SCAN+U+rVV10", "program": "dft", "energy_above_hull_meV_per_atom": 202, "magnetic_order": "ferromagnetic", "kind_of_order_is_decided_in_this_method": false}, "notes_on_the_results": {"notes": ["Relaxing moves H atoms by up to 1.5 Å, so the values are of a face that has rearranged, and may no longer end as it was cut.", "In HSE06 the crystal and the slab may have their open shells in different states, so its band edges are less sure.", "The cut breaks only hydrogen bonds, 4.3 H···F (2.00 Å) and 4.3 H···O (1.91 Å) per nm², for the two new faces together.", "In the slab's middle, the orbitals that have a U started from the crystal's own filling. Near its faces they went on from a thinner slab's, which had started from that too. The free atoms were slightly shaken. Some or all of the outer Co ions ended in another filling than the crystal's. The outer ions' other fillings weren't searched, and one may lie lower.", "The remaining notes are on the crystal's structure and ground state.", "Its volume ends 7% smaller than in the measured structure from which it began. The calculation leaves out thermal and zero-point expansion.", "The magnetic order is undecided, since the lowest states are too close to rank with confidence."]}, "run_times": {"this_property": ["The learned potential PET-OMat, first guess at the structure, which DFT may not use (29 atoms): 15 s on 4 vCPUs (AMD EPYC).", "The learned potential PET-OMat, screening and relaxations of candidate slabs, 5 runs: from 11 s (at most 96 atoms) to 8.9 min (at most 200 atoms, 1 face) on 16 vCPUs, summing to 26 min.", "r²SCAN+U+rVV10 relaxation in a fixed cell, 11 runs (spin-polarised): from 42 s (29 atoms, 48 k-points, 7 steps) to 5.5 min (116 atoms, 4 k-points, cell with vacuum, 14 steps) on 16 vCPUs (AMD EPYC), summing to 30 min.", "r²SCAN+U+rVV10 single point, 15 runs (spin-polarised): from 12 s (29 atoms, 48 k-points) to 3.4 min (174 atoms, 9 k-points, cell with vacuum) on 16 vCPUs, summing to 18 min.", "r²SCAN+U+rVV10 single point with band energies, 6 runs (spin-polarised): from 8 s (29 atoms, 24 k-points, bands at 1 k-point) to 5.3 min (174 atoms, 9 k-points, bands at 14 k-points, cell with vacuum) on 16 vCPUs (AMD EPYC), summing to 16 min.", "HSE06 single point with band energies (29 atoms, 24 k-points, bands at 2 k-points, spin-polarised): 57 s on 16 vCPUs (AMD EPYC).", "HSE06 single point, 4 runs (spin-polarised, cell with vacuum): from 4.1 min (58 atoms, 6 k-points) to 7.3 min (116 atoms, 4 k-points) on 16 vCPUs (AMD EPYC), summing to 23 min.", "Together these used 30 vCPU-hours.", "These runs were for 4 cuts of its faces together."]}}